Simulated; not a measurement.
{"formula": "ZrTiGa6", "space_group": "P4/mmm", "property": "optical response and colour of a metal", "method": {"name": "r²SCAN", "program": "dft", "known_error": "In our tests on 21 metals, its reflectance near 633 nm missed the measured one by 4 percentage points in the median, but by 19 to 28 in copper, TiN and AuAl₂, and in an earlier test by 38 in VN."}, "notes": ["The spectrum is that of independent particles, without local fields or spin–orbit coupling. The free electrons' damping isn't calculated, but taken as 0.1 eV. The transitions between bands are smeared by 0.1 eV, and their lifetimes, which would smooth peaks and dips, are left out.", "A reflectance is a flat surface's at normal incidence, and the colour is that of its mirror reflection in daylight. They and ε are means over polarisations. The film is free-standing and has that mean ε, and the sunlight is AM1.5G. The sphere is far smaller than the wavelength, and a value for a range is a mean over photon energy. The dip is the lowest clear local minimum from 390 to 750 nm, and its place is only rough.", "The lowest plasmon is taken as the first energy at which ε₁ rises through zero with an ε₂ under 2, or under 5 if that zero is sharp. The strongest peak of energy loss can lie far higher. Over 8 eV ε₁ often grazes zero, so the plasmon can be many eV wide, and another zero could have counted. Its energy hasn't been tested against measurement."], "structure": {"cell": {"a": 4.032, "c": 8.023}, "sites": [["Zr", "1a", 0, 0, 0], ["Ti", "1b", 0, 0, 0.5], ["Ga", "1c", 0.5, 0.5, 0], ["Ga", "1d", 0.5, 0.5, 0.5], ["Ga", "4i", 0, 0.5, 0.2597]], "relaxed_in": "r²SCAN", "starting_structure": "a calculated one from the Alexandria database"}, "values": {"unscreened_plasma_energy_of_free_electrons_eV": 6.8, "polarisation_of_plasmon_and_onset": "none, as they are those of the mean ε", "lowest_plasmon_eV": 15.18, "interband_onset_eV": null, "reflectance_percent": {"450 nm": 57, "550 nm": 52, "633 nm": 54, "650 nm": 55}, "permittivity_at_633_nm": {"ε1": -1.9, "ε2": 18}, "dip_in_reflectance": {"wavelength_nm": 560, "reflectance_percent": 52}, "interband_ε2": {"0.5 eV": 65, "0.75 eV": 43, "1 eV": 36, "1.25 eV": 24, "1.5 eV": 17, "2 eV": 18, "3 eV": 16, "5 eV": 13}, "plasmonic_quality_−ε1/ε2_at_633_nm": 0.11, "colour_CIELAB": {"L*": 78, "a*": 0, "b*": -3, "C*": 3}, "sunlight_absorbed_by_an_opaque_piece_percent": 33, "daylight_through_a_10_nm_film_percent": 22, "width_of_hyperbolic_range_eV": 0.0, "absorption_of_a_small_sphere_in_water_um2_per_um3": {"400 to 700 nm": 14, "700 to 1350 nm": 4.7}, "mean_interband_ε2_from_800_to_2500_nm": 35}, "ground_state": {"method": "r²SCAN", "program": "dft", "energy_above_hull_meV_per_atom": 62, "magnetic_order": "none"}, "notes_on_the_results": {"notes": ["The mean ε₁ first rises through zero at 2.11 eV, but with an ε₂ of 19 that is too damped to count as a plasmon. The lowest zero that is sharp, or has little loss, is the plasmon at 15.18 eV.", "Up to 8 eV, the mean ε₂ of the transitions between bands has a local peak of 23 at 2.5 eV. It is already over 1 at 0.3 eV, the lowest energy that is looked at, so no onset is given. A clear window, in which it stays under 1 just above the plasmon, is looked for only where the plasmon lies under 5 eV.", "The absorption of a small sphere of it in water has no strong, clear peak between 0.5 and 5 eV, but rises to 40 μm² per μm³ by 5 eV. The sphere's plasmon needs ε₁ near −3.5 and a small ε₂."]}, "run_times": {"this_property": ["r²SCAN single point with independent-particle optics (8 atoms, 486 k-points, 103 bands, k·p interpolation between the k-points): 1.7 min on 4 vCPUs (Intel Xeon)."]}}